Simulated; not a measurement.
{"formula": "Y5In", "space_group": "Cmmm", "property": "altermagnetism and spin splitting", "method": {"name": "r²SCAN", "program": "dft", "known_error": "Its classing of a given order agreed with a second analysis for all 137 antiferromagnets in our tests, so it is as sure as the calculated order and structure."}, "caution": "The crystal's structure or ground state is in some doubt; see the notes after the results.", "structure": {"cell": {"a": 4.921, "b": 15.228, "c": 4.895}, "sites": [["Y", "2a", 0, 0, 0], ["Y", "4i", 0, 0.3332, 0], ["Y", "4j", 0, 0.1586, 0.5], ["In", "2c", 0.5, 0, 0.5]], "relaxed_in": "r²SCAN", "starting_structure": "a calculated one from the Alexandria database"}, "values": {"is_altermagnet": false, "largest_spin_moment_within_a_sphere_μB": 0.31}, "ground_state": {"method": "r²SCAN", "program": "dft", "energy_above_hull_meV_per_atom": 66, "magnetic_order": "antiferromagnetic", "kind_of_order_is_decided_in_this_method": false}, "notes_on_the_results": {"notes": ["In the calculated order, spins are parallel out to 3.54 Å, and opposed in all of the Y1–Y1 pairs at 4.90 Å and in all of the Y2–Y2 pairs at 4.90 Å. An element's sites are numbered as they come in the structure. The real crystal's pattern can be another.", "It isn't an altermagnet, since a translation takes one spin's atoms to the other's, which makes the two spins' bands the same at every k-point. None of the orders that were searched is one.", "The remaining notes are on the crystal's structure and ground state.", "The magnetic order is undecided, since the lowest states are too close to rank with confidence. DFT often gives a metal weak moments that the real one lacks, so this one's may not be real."]}}